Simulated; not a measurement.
{"series": "Exchange of iPr in Zn(iPr)2 with a co-reactant, in the gas", "what_changes": "the co-reactant", "about": "These values are gathered from the members' own records, and the series may have further members that aren't given here. A pair of members is compared in the methods that have both. The methods disagree on it if two put it in opposite orders, each by more than any stated margin, and it's otherwise too close to tell if one is within that margin. Signs are counted likewise. A percentage is null where the mean size is within the margin. Agreement between methods doesn't show that they're right.", "quantities": [{"quantity": "the reaction's enthalpy at 298 K, in kJ/mol", "methods_and_checks": ["Single points, in Gaussian bases, on PBE0-D3(BJ) structures, with shared vibrational and spin–orbit terms. CCSD(T) is in a triple-zeta basis, with MP2's correction to quadruple zeta. A member may never have been made. The check that follows covers only the members that are marked as within it. On 30 measured exchange enthalpies (nearly all the mean, per ligand, of replacing all of a centre's halides, methyls or hydrides with HF or water), ωB97M-V is off by a mean of 5 kJ/mol (11%), and passes the marks that were set beforehand."], "members": [{"member": "HF, which leaves F on the centre and gives H–iPr", "ωB97M-V": -125.5, "PBE0-D3(BJ)": -120.7, "r²SCAN-D4": -130.3, "ωB97M(2)": -123.7, "CCSD(T)": -112.9}, {"member": "NH3, which leaves NH2 on the centre and gives H–iPr", "ωB97M-V": -57.2, "PBE0-D3(BJ)": -54.3, "r²SCAN-D4": -58.0, "ωB97M(2)": -57.5, "CCSD(T)": -53.7}, {"member": "H2O, which leaves OH on the centre and gives H–iPr", "ωB97M-V": -84.5, "PBE0-D3(BJ)": -80.8, "r²SCAN-D4": -88.8, "ωB97M(2)": -85.5, "CCSD(T)": -78.0}], "agreement": {"margin": 4.0, "all methods": {"on_each_member's_sign": {"agree": 3, "disagree": 0}, "on_each_pair's_order": {"agree": 3, "disagree": 0}}, "PBE0-D3(BJ) against ωB97M-V": {"on_each_member's_sign": {"agree": 3, "disagree": 0}, "on_each_pair's_order": {"agree": 3, "disagree": 0}, "mean_difference": 3.8, "mean_absolute_difference_as_percent_of_the_mean_size": 4.3, "mean_absolute_difference_in_changes_between_members_as_percent_of_their_mean_size": 2.8}, "r²SCAN-D4 against ωB97M-V": {"on_each_member's_sign": {"agree": 3, "disagree": 0}, "on_each_pair's_order": {"agree": 3, "disagree": 0}, "mean_difference": -3.3, "mean_absolute_difference_as_percent_of_the_mean_size": 3.7, "mean_absolute_difference_in_changes_between_members_as_percent_of_their_mean_size": 5.9}, "ωB97M(2) against ωB97M-V": {"on_each_member's_sign": {"agree": 3, "disagree": 0}, "on_each_pair's_order": {"agree": 3, "disagree": 0}, "mean_difference": 0.167, "mean_absolute_difference_as_percent_of_the_mean_size": 1.2, "mean_absolute_difference_in_changes_between_members_as_percent_of_their_mean_size": 4.1}, "CCSD(T) against ωB97M-V": {"on_each_member's_sign": {"agree": 3, "disagree": 0}, "on_each_pair's_order": {"agree": 3, "disagree": 0}, "mean_difference": 7.53, "mean_absolute_difference_as_percent_of_the_mean_size": 8.5, "mean_absolute_difference_in_changes_between_members_as_percent_of_their_mean_size": 13.3}}}, {"quantity": "the saddle point's enthalpy over the separate reactants at 298 K, in kJ/mol", "methods_and_checks": ["Single points, in Gaussian bases, on PBE0-D3(BJ) structures, with shared vibrational and spin–orbit terms. CCSD(T) is in a triple-zeta basis, with MP2's correction to quadruple zeta. A member may never have been made. The check that follows covers only the members that are marked as within it. A check on 9 measured activation energies (of β-hydride elimination from alkyls of B, Al and Ga, and of the decay of SiH4, Si2H6 and GeH4) missed its marks, as only 5 gave a saddle in PBE0. With ωB97M-V added for such saddles, 9 of the same cases give one, and ωB97M-V is off by a mean of 10 kJ/mol (6.3%), and most on Si2H6, whose saddle lies under its products. Its changes between like molecules are 83% off, and too few are clear for a verdict. Any complex of the two reactants isn't calculated here. Where a Lewis acid meets a base such as NH3 or H2O, the barrier from their complex can be higher by 100 kJ/mol or more."], "members": [{"member": "HF, which leaves F on the centre and gives H–iPr", "ωB97M-V": 31.1, "PBE0-D3(BJ)": 25.2, "r²SCAN-D4": 14.7, "ωB97M(2)": 36.0, "CCSD(T)": 35.4}, {"member": "NH3, which leaves NH2 on the centre and gives H–iPr", "ωB97M-V": 108.9, "PBE0-D3(BJ)": 97.5, "r²SCAN-D4": 93.8, "ωB97M(2)": 112.2, "CCSD(T)": 105.7}, {"member": "H2O, which leaves OH on the centre and gives H–iPr", "ωB97M-V": 75.0, "PBE0-D3(BJ)": 67.4, "r²SCAN-D4": 59.4, "ωB97M(2)": 78.2, "CCSD(T)": 73.8}], "agreement": {"margin": 4.0, "all methods": {"on_each_member's_sign": {"agree": 3, "disagree": 0}, "on_each_pair's_order": {"agree": 3, "disagree": 0}}, "PBE0-D3(BJ) against ωB97M-V": {"on_each_member's_sign": {"agree": 3, "disagree": 0}, "on_each_pair's_order": {"agree": 3, "disagree": 0}, "mean_difference": -8.3, "mean_absolute_difference_as_percent_of_the_mean_size": 11.6, "mean_absolute_difference_in_changes_between_members_as_percent_of_their_mean_size": 7.1}, "r²SCAN-D4 against ωB97M-V": {"on_each_member's_sign": {"agree": 3, "disagree": 0}, "on_each_pair's_order": {"agree": 3, "disagree": 0}, "mean_difference": -15.7, "mean_absolute_difference_as_percent_of_the_mean_size": 21.9, "mean_absolute_difference_in_changes_between_members_as_percent_of_their_mean_size": 1.7}, "ωB97M(2) against ωB97M-V": {"on_each_member's_sign": {"agree": 3, "disagree": 0}, "on_each_pair's_order": {"agree": 3, "disagree": 0}, "mean_difference": 3.8, "mean_absolute_difference_as_percent_of_the_mean_size": 5.3, "mean_absolute_difference_in_changes_between_members_as_percent_of_their_mean_size": 2.2}, "CCSD(T) against ωB97M-V": {"on_each_member's_sign": {"agree": 3, "disagree": 0}, "on_each_pair's_order": {"agree": 3, "disagree": 0}, "mean_difference": -0.0333, "mean_absolute_difference_as_percent_of_the_mean_size": 4.0, "mean_absolute_difference_in_changes_between_members_as_percent_of_their_mean_size": 9.6}}}]}